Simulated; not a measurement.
{"formula": "Zr5Co2Ni", "space_group": "I4/mcm", "property": "orbital make-up of the electronic states", "method": {"name": "r²SCAN, with Löwdin's projections of the states", "program": "our DFT code", "known_error": "In our tests on 61 crystals, our DFT code and VASP agreed within 0.05 eV on a centre and 1 point on a share nine times in ten, but another choice of orbitals often changes a share by 10 to 60% of itself, and typically moves a centre by 0.1 eV, or by 0.3 for an early metal's d and 0.7 for a metal's p."}, "notes": ["Our DFT code projects the states on free atoms' orbitals, made orthogonal by Löwdin's method, and our own script averages over energy, so counts and shares are approximate.", "A shell's centre is the mean energy of the middle 80% of its filled states, over all its element's atoms, and its marks are the means around their 10% and 90% points. Its count includes its share of the bonds, so a formally empty shell has one too.", "Energies are from the Fermi level, and states are counted down to −12 eV, or −17 for Zr 4d. A shell may have gaps between its marks, so its centre is a mean and needn't be a level. Weight in a distant band can pull a mark far out, and the centre too.", "Densities of states are of both spins, and are converged to about 5%, except beside narrow peaks and in dips. Those at the Fermi level are averaged over about 0.1 eV, so beside a steep edge they take in its tail.", "The rest of the states lies in shells that aren't named, such as most elements' outer s, or in no orbital, as between the atoms. Most metals' empty p shells aren't projected on, so their neighbours' counts and shares take in part of that weight.", "The remaining notes are on the crystal's structure and ground state.", "r²SCAN puts the magnetic metals Cr, Fe and Co too low in energy beside many of their compounds, so one that has been made can seem unstable, most of all where that element is among its competing phases."], "caution": "The crystal's structure or ground state is in some doubt; see the notes after the results.", "values": {"filled_shells": {"Zr 4d": {"electrons_per_atom": 3.1, "centre_eV": -1.94, "lower_mark_eV": -3.7, "upper_mark_eV": -0.3}, "Co 3d": {"electrons_per_atom": 7.9, "centre_eV": -1.95, "lower_mark_eV": -3.1, "upper_mark_eV": -0.8}, "Ni 3d": {"electrons_per_atom": 8.7, "centre_eV": -2.37, "lower_mark_eV": -3.0, "upper_mark_eV": -1.5}}, "states_at_the_fermi_level_per_eV_per_atom": 1.1, "mean_states_per_eV_per_atom_in_ranges_from_the_fermi_level": {"−1.5 to 0 eV": 1.13, "−0.3 to 0 eV": 0.96, "0 to 0.3 eV": 1.32, "0 to 1.5 eV": 1.2}, "shares_at_the_fermi_level_percent": {"Zr 4d": 61, "Co 3d": 20, "Ni 3d": 7, "the rest": 12}, "states_at_the_fermi_level_per_eV_per_atom_of_its_element": {"Zr 4d": 1.07, "Co 3d": 0.86, "Ni 3d": 0.64}}, "structure": {"cell": {"a": 6.534, "c": 13.478}, "sites": [["Zr", "4c", 0, 0, 0], ["Zr", "16l", 0.1683, 0.6683, 0.1487], ["Co", "8h", 0.3693, 0.8693, 0], ["Ni", "4a", 0, 0, 0.25]], "relaxed_in": "r²SCAN", "starting_structure": "a calculated one from the Alexandria database"}, "ground_state": {"method": "r²SCAN", "program": "our DFT code", "energy_above_hull_meV_per_atom": 116, "magnetic_order": "antiferromagnetic", "kind_of_order_is_decided_in_this_method": false}, "notes_on_the_results": {"notes": ["Within 1.5 eV of the Fermi level the density of states, per eV and atom and averaged over about 0.1 eV, is highest (1.38) at +0.15 eV. Within 1.5 eV of the Fermi level it is lowest (0.92) at −0.25 eV.", "The remaining notes are on the crystal's structure and ground state.", "The magnetic order is undecided, since the lowest states are too close to rank with confidence. DFT often gives a metal weak moments that the real one lacks, so this one's may not be real."]}, "run_times": {"this_property": ["Our DFT code, r²SCAN single point with density of states (32 atoms, 108 k-points, 500-point k-mesh for the density of states, spin-polarised): 12 min on 16 vCPUs (AMD EPYC)."]}}